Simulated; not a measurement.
{"property": "core-level binding energies and their shifts (XPS)", "surface": "hydroxylated monoclinic HfO₂(-111), with 2.3 terminal OH and 2.3 bridging OH per nm²", "species": "SiMe3(OMe) (methoxytrimethylsilane), after a reaction on the surface. It is split into C3H9Si (bonded to the surface's O) and CH3O (bonded to the surface's Hf). Within the adsorbate 1 Si–O bond opened. Within the slab 1 Hf–O bond opened and 1 Hf–O bond formed.", "structure_from": "r²SCAN+rVV10 in our DFT code relaxed it, after a search with a learned potential. That search was for the whole adsorbate and met this product on the way, so other products may lie lower, and the barrier to it wasn't calculated. In that functional it lies at -1.47 eV from the clean slab and the free adsorbate.", "series": ["Core levels of the products of the adsorption of trimethylsilyl compounds, Me3SiX, on hydroxylated monoclinic HfO₂(-111), with 2.3 terminal OH and 2.3 bridging OH per nm², changing the group X", "Core levels of the products of the adsorption of SiMe3(OMe) on hydroxylated crystalline oxides, changing the oxide", "Core levels of the products of the adsorption of SiMe3(OMe) on the metals, nitrides and oxides that meet in selective deposition, changing the surface", "Core levels of the products of the adsorption of SiMe3(OMe) on monoclinic HfO₂(-111), changing how the surface is ended"], "slab": "The slab was cut from the bulk crystal, with 3 trilayers, of which the lowest is held. Water was split on it, at places that were sought with the learned potential PET-MAD and ranked in r²SCAN+rVV10. Its back has the same ending, which is held too. Here its cell has 24 H, 79 O, 36 Hf, Si and 4 C in all, on 1.31 nm², which makes 0.76 of the added species per nm². A terminal OH can lean over to bridge two Hf at almost no change of energy, so an adsorbate can move it. On the like face of ZrO₂ every OH is bridging.", "definition": "A binding energy is the energy that takes one electron out of that atom's core shell, with the other electrons relaxed and the nuclei held, as in the main line of an X-ray photoelectron spectrum (XPS). It counts from the clean face's vacuum level, with the substrate's own lines held where they are on the clean face, as spectra are aligned in practice. A measured spectrum counts from the sample's Fermi level, and so lies several eV lower, so it's the distances between the lines here, the substrate's included, that compare with one. A shift is this line less the other, so that a positive one is a higher binding energy. Its initial-state part is the change in the depth of the shell's Kohn–Sham level without a hole, and its final-state part is the rest, which is negative where the hole is better screened. Satellites, multiplets and vibrations are left out.", "method": "Plane-wave PAW DFT in VASP 6.6.1, in r²SCAN, HSE06 and PBEsol, all on that one structure, with a cutoff of 450 eV, real-space projectors, Gaussian smearing of 0.05 eV, the Γ point, and the Coulomb kernel cut off across the vacuum. The PAW files are H, O, Hf_sv_GW, Si_GW and C. Each energy is the difference of two self-consistent total energies, with and without the hole (ΔSCF). The hole is spherical and has no spin, and the rest of the core is frozen. The runs have no spin. The electron leaves the slab. Our own classical correction turns the thin slab, with a hole in every cell, into a thick solid with one hole. It treats the hole as a charge in a layered dielectric (after Komsa and Pasquarello, Phys. Rev. Lett. 110, 095505, 2013), whose permittivity is the slab's own answer to a field in r²SCAN. With a hole the bands' fillings are held, with few or no empty bands, so VASP's warnings of too few bands and of their order are expected. The energy is minimised until a step gains under 3 meV, or for at most 16 steps (twice, if those still gain over 30), in PBEsol from the ground state's orbitals, and then in each other functional from the last one's. That aims at the state which grows out of the ground state, though where the hole pulls an empty level down, electrons can drift into it. Charges are Bader's, from critic2, and count the hole's own. They're only a rough guide to a shift, since a hole makes its atom's basin swell, and the border between two atoms of one element moves easily. So a species' gain of Bader electrons overstates what the hole draws from the slab, most of all where its atom is bonded to the surface. A bond here is a distance within about 0.4 Å of the sum of two covalent radii. For H that is 0.3 Å, so a line's fragment may be named without an H that bridges to the surface.", "scale": "The calculation gives only differences, so each functional is made to match one measured line of each element, which no shift depends on: Si 2p3/2 at 107.1 eV in SiH4 gas (our estimate from the 107.3 eV that Ozaki et al., 2016 give for Si 2p, which we take for the doublet's centre); O 1s at 539.9 eV in H2O gas (as given by Ozaki et al., 2016); C 1s at 290.84 eV in CH4 gas (as given by Wang and Chong, 2025); Hf 4f7/2 at 14.2 eV from the Fermi level in hafnium (as given by the X-Ray Data Booklet), with HSE06 made to match r²SCAN on HfCl4 gas instead. ", "known_errors": "Our lab check was on OH, water and small molecules on oxides, half of them on TiO₂. r²SCAN missed 14 measured shifts between two lines of one element in one sample by 0.30 eV on average, or 11% of their mean size (HSE06 by 0.31 eV and PBEsol by 0.29 eV), and by 1.1 at most, and had the right sign in 14 of the 14 of 0.2 eV or more. It missed 4 distances between lines of unlike elements by 0.34 eV on average, or 0.16% (HSE06 by 0.26 eV and PBEsol by 0.53 eV), and by 0.5 at most. That met our own marks. It had no case like this one, with such a species on this sort of substrate, so these values' errors may be larger. A transition metal's own line in a compound is less sure: r²SCAN missed 6 measured shifts of Ti, Cr, Fe and Co between gases by 0.45 eV on average, or 18% (HSE06 by 0.30 eV). The scale of Hf is set in a metallic crystal, and carries over to other materials less well. On such scales r²SCAN's binding energies of gases were off from measurements by -0.1 to +0.1 eV for Sn, -1.2 to -0.3 eV for Ti, -1.1 to -0.3 eV for Cr, +0.3 to +0.4 eV for Fe and +0.2 to +0.9 eV for Co (at most 0.3%), and no other element was tested. A distance between such a line and another element's has that error too, and shifts between like compounds should be surer. On the molecules by which we chose the PAW files, r²SCAN's shifts differed on average from those of all-electron PySCF, whose whole core relaxes, by 0.18 eV for Si (7%; 6 molecules; 0.11 eV in the final-state part alone), 0.03 eV for O (2%; 8 molecules; 0.05 eV in the final-state part alone), 0.05 eV for C (1%; 10 molecules; 0.03 eV in the final-state part alone) and 0.04 eV for Hf (2%; 3 molecules; 0.25 eV in the final-state part alone). In tests on a few insulators and semiconductors, a line moved by 0.03 eV on average and 0.16 at most with the holes twice as far apart, at the same coverage (21 holes, in PBEsol); by 0.03 eV on average and 0.10 at most with a thicker slab (9 holes, in PBEsol); by 0.01 eV on average and 0.08 at most with a finer k-mesh (15 holes, in PBEsol); by 0.03 eV on average and 0.13 at most with a cutoff of 600 eV and exact projectors (9 holes, in r²SCAN). Between our thin slabs of one compound, the distance of the substrate's own lines from each other varies by up to about 0.4 eV (0.7 in SrTiO₃). No shift of a surface species from a free molecule was checked against measurements, and such a one also has the error of the face's vacuum level. The lines are for this coverage, and include the field of the species in the other cells. In three PBEsol tests outside metals, a quarter of the coverage moved a line by 0.14 to 0.37 eV, or 14 to 27% of the species' change to the vacuum level. A line also depends on its structure: bonds 0.02 Å shorter moved one molecule's Hf 4f by 0.22 eV.", "substrate": {"about": "Its own lines are of a hole on one atom near the clean slab's middle, which is only 5 Å under its outermost atoms, moved by their initial-state shifts to the mean of that element's atoms there.", "binding_energy_eV": {"Hf 4f7/2": {"r²SCAN": 21.33, "HSE06": 21.31, "PBEsol": 20.97}, "O 1s": {"r²SCAN": 535.2, "HSE06": 535.2, "PBEsol": 535.35}}, "standard_deviation_of_those_atoms'_levels_in_r²SCAN_eV": {"Hf": 0.05, "O": 0.21}, "electronic_permittivity_in_the_slab's_middle_in_r²SCAN": 4.5, "change_of_the_vacuum_level_from_the_clean_face's_in_r²SCAN_eV": -0.54}, "lines": [{"line": "Si 2p3/2", "atom": "Si1", "which_is": "Si in C3H9Si, bonded to 3 C, and to O of the surface", "atoms_like_it_with_itself": 1, "bond_lengths_ang": {"C": [1.85, 1.86, 1.86], "surface O": [1.69]}, "height_over_the_clean_face's_outermost_heavy_atom_ang": 2.0, "binding_energy_eV": {"r²SCAN": 106.21, "HSE06": 106.24, "PBEsol": 106.13}, "shifts": [{"from": "free SiMe3(OMe)'s Si bonded to O and 3 C", "eV": {"r²SCAN": -0.11, "HSE06": -0.1, "PBEsol": -0.18}, "initial-state_part_in_r²SCAN_eV": 0.83, "final-state_part_in_r²SCAN_eV": -0.94}], "in_r²SCAN": {"bader_charge_without_and_with_the_hole_e": [2.9, 2.16], "species'_gain_of_bader_electrons_with_the_hole": 0.22, "correction_for_the_hole's_images_already_included_eV": 2.91}}, {"line": "O 1s", "atom": "O2", "which_is": "O in CH3O, bonded to C, and to Hf of the surface", "atoms_like_it_with_itself": 1, "bond_lengths_ang": {"C": [1.41], "surface Hf": [2.06]}, "hydrogen_bonds": ["accepted from O, 2.27 Å from the H", "accepted from O, 1.82 Å from the H"], "height_over_the_clean_face's_outermost_heavy_atom_ang": 0.1, "binding_energy_eV": {"r²SCAN": 536.1, "HSE06": 536.05, "PBEsol": 536.22}, "shifts": [{"from": "the substrate's own line", "eV": {"r²SCAN": 0.9, "HSE06": 0.85, "PBEsol": 0.87}, "initial-state_part_in_r²SCAN_eV": 0.15, "final-state_part_in_r²SCAN_eV": 0.75}, {"from": "free SiMe3(OMe)'s O bonded to C and Si", "eV": {"r²SCAN": -1.48, "HSE06": -1.5, "PBEsol": -1.46}, "initial-state_part_in_r²SCAN_eV": 0.37, "final-state_part_in_r²SCAN_eV": -1.85}], "in_r²SCAN": {"bader_charge_without_and_with_the_hole_e": [-1.25, -0.73], "species'_gain_of_bader_electrons_with_the_hole": 0.24, "correction_for_the_hole's_images_already_included_eV": 2.58}}, {"line": "C 1s", "atom": "C3", "which_is": "C in CH3O, bonded to 3 H and O", "atoms_like_it_with_itself": 1, "bond_lengths_ang": {"H": [1.09, 1.1, 1.1], "O": [1.41]}, "height_over_the_clean_face's_outermost_heavy_atom_ang": 1.0, "binding_energy_eV": {"r²SCAN": 291.19, "HSE06": 291.21, "PBEsol": 291.1}, "shifts": [{"from": "free SiMe3(OMe)'s C bonded to 3 H and O", "eV": {"r²SCAN": -0.95, "HSE06": -0.94, "PBEsol": -0.98}, "initial-state_part_in_r²SCAN_eV": 0.42, "final-state_part_in_r²SCAN_eV": -1.37}], "in_r²SCAN": {"bader_charge_without_and_with_the_hole_e": [0.54, -0.58], "species'_gain_of_bader_electrons_with_the_hole": 0.16, "correction_for_the_hole's_images_already_included_eV": 2.68}}, {"line": "C 1s", "atom": "C4", "which_is": "C in C3H9Si, bonded to 3 H and Si", "atoms_like_it_with_itself": 3, "bond_lengths_ang": {"H": [1.09, 1.09, 1.09], "Si": [1.86]}, "height_over_the_clean_face's_outermost_heavy_atom_ang": 1.8, "binding_energy_eV": {"r²SCAN": 289.31, "HSE06": 289.35, "PBEsol": 289.3}, "shifts": [{"from": "free SiMe3(OMe)'s C bonded to 3 H and Si", "eV": {"r²SCAN": -0.5, "HSE06": -0.49, "PBEsol": -0.56}, "initial-state_part_in_r²SCAN_eV": 0.57, "final-state_part_in_r²SCAN_eV": -1.07}], "in_r²SCAN": {"bader_charge_without_and_with_the_hole_e": [-0.69, -1.4], "species'_gain_of_bader_electrons_with_the_hole": 0.09, "range_of_the_like_atoms'_initial-state_shifts_from_this_one_eV": [-0.2, 0.13], "correction_for_the_hole's_images_already_included_eV": 2.87}}, {"line": "Hf 4f7/2", "atom": "Hf5", "which_is": "surface Hf bonded to 6 O, and to O of the species", "atoms_like_it_with_itself": 1, "bond_lengths_ang": {"O": [2.08, 2.13, 2.14, 2.14, 2.18, 2.27], "species O": [2.06]}, "height_over_the_clean_face's_outermost_heavy_atom_ang": -2.0, "binding_energy_eV": {"r²SCAN": 21.17, "HSE06": 21.16, "PBEsol": 20.81}, "shifts": [{"from": "the substrate's own line", "eV": {"r²SCAN": -0.15, "HSE06": -0.15, "PBEsol": -0.16}, "initial-state_part_in_r²SCAN_eV": -0.24, "final-state_part_in_r²SCAN_eV": 0.09}], "in_r²SCAN": {"bader_charge_without_and_with_the_hole_e": [2.64, 2.78], "correction_for_the_hole's_images_already_included_eV": 2.38}}, {"line": "O 1s", "atom": "O6", "which_is": "surface O bonded to H and Hf, and to Si of the species", "atoms_like_it_with_itself": 1, "bond_lengths_ang": {"H": [0.99], "Hf": [2.3], "species Si": [1.69]}, "hydrogen_bonds": ["donated to O, 1.82 Å from the H"], "height_over_the_clean_face's_outermost_heavy_atom_ang": 0.4, "binding_energy_eV": {"r²SCAN": 537.49, "HSE06": 537.45, "PBEsol": 537.42}, "shifts": [{"from": "the substrate's own line", "eV": {"r²SCAN": 2.28, "HSE06": 2.26, "PBEsol": 2.08}, "initial-state_part_in_r²SCAN_eV": 0.96, "final-state_part_in_r²SCAN_eV": 1.32}], "in_r²SCAN": {"bader_charge_without_and_with_the_hole_e": [-1.51, -0.92], "correction_for_the_hole's_images_already_included_eV": 2.69}}, {"line": "Hf 4f7/2", "atom": "Hf7", "which_is": "surface Hf bonded to 7 O", "atoms_like_it_with_itself": 1, "bond_lengths_ang": {"O": "2.06 to 2.30"}, "height_over_the_clean_face's_outermost_heavy_atom_ang": -1.8, "binding_energy_eV": {"r²SCAN": 21.5, "HSE06": 21.49, "PBEsol": 21.13}, "shifts": [{"from": "the substrate's own line", "eV": {"r²SCAN": 0.17, "HSE06": 0.18, "PBEsol": 0.16}, "initial-state_part_in_r²SCAN_eV": 0.11, "final-state_part_in_r²SCAN_eV": 0.06}], "in_r²SCAN": {"bader_charge_without_and_with_the_hole_e": [2.68, 2.82], "correction_for_the_hole's_images_already_included_eV": 2.37}}], "agreement_of_the_functionals": {"shifts_whose_sign_they_agree_on": 8, "shifts_whose_sign_they_disagree_on": 0, "their_mean_span": "0.06 eV, or 8% of the shifts' mean size"}, "clean_face's_top_atoms'_binding_energies_in_r²SCAN_eV": ["O bonded to H and Hf, 0.0 Å deep: 535.96", "Hf bonded to 7 O, 1.9 Å deep: 21.28", "Hf bonded to 7 O, 2.2 Å deep: 21.59", "O bonded to H and 2 Hf, 0.6 Å deep: 536.22", "O bonded to 3 Hf, 1.3 Å deep: 534.75", "O bonded to 3 Hf, 1.2 Å deep: 535.15", "Hf bonded to 6 O, 1.9 Å deep: 21.52", "O bonded to 4 Hf, 2.8 Å deep: 535.51", "O bonded to 3 Hf, 2.0 Å deep: 534.75", "O bonded to 3 Hf, 1.7 Å deep: 535.11", "O bonded to 3 Hf, 3.2 Å deep: 535.19"], "structure": {"about": "In Å, with z along the outward normal. The atoms with lines are numbered, and the rest of the species and the slab's nearest atoms follow.", "cell_ang": [[11.87, 0.0, 0.0], [-4.945, 11.033, 0.0], [0.0, 0.0, 25.0]], "atoms": ["Si1 0.00 0.00 0.00", "O2 -2.42 2.46 -1.88", "C3 -3.42 2.87 -0.99", "C4 -0.07 -1.85 -0.17", "Hf5 -2.38 2.73 -3.92", "O6 -0.32 0.67 -1.51", "Hf7 0.07 0.29 -3.75", "H 0.09 -2.34 0.79", "H 0.72 -2.18 -0.84", "H -1.04 -2.17 -0.56", "C 1.69 0.57 0.50", "H 1.74 1.66 0.55", "H 1.98 0.17 1.48", "H 2.42 0.23 -0.24", "C -1.32 0.63 1.15", "H -1.19 0.22 2.15", "H -2.32 0.34 0.80", "H -1.29 1.72 1.23", "H -4.36 2.31 -1.14", "H -3.65 3.94 -1.11", "H -3.11 2.70 0.04", "H -0.95 1.44 -1.52", "O 0.13 0.05 -5.79", "O -4.38 2.16 -3.82", "O 2.11 0.86 -3.68", "O -2.00 0.72 -4.53", "O 1.20 -1.52 -3.84", "O -3.50 4.55 -3.72", "O -0.32 2.38 -3.48", "O -1.17 -1.37 -3.15", "O -1.20 4.35 -4.79", "H 2.17 -3.16 -2.19", "O -2.76 2.71 -6.15", "H -3.41 0.44 -2.17", "O 2.97 -1.59 -1.93", "O 1.64 -3.90 -2.58", "H 3.81 -1.66 -1.46", "O -3.98 -0.25 -2.56", "Hf -0.06 -3.15 -3.63", "O -6.75 2.42 -3.11", "Hf -5.51 3.97 -3.87", "Hf -5.66 0.55 -3.65", "Hf 3.19 -0.98 -3.87", "Hf 0.61 4.25 -3.68", "Hf -1.62 0.86 -6.65"]}, "run_times": ["the ground state of a slab in VASP, in PBEsol and then r²SCAN and then HSE06, with its answer to a field (144 atoms): 5,062 s on 16 vCPUs (AMD EPYC).", "a core hole of a slab in VASP, in PBEsol and then r²SCAN and then HSE06, 7 runs (144 atoms): 2,233 to 3,480 s each on 16 vCPUs (AMD EPYC, Intel Xeon)."]}